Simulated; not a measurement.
{"formula": "C11H15Cl2N2O3Re", "space_group": "P2_1", "property": "electric field gradients and quadrupole couplings", "method": {"name": "r²SCAN+rVV10", "program": "dft", "known_error": "In our tests on 74 crystals, 83 quadrupole couplings of various elements lay typically 10% from the measured ones, and within 25% four times in five, though small ones can be far off."}, "notes": ["The gradients are for atoms at rest. Vzz is the tensor's principal value of largest size. A coupling is the size of eQVzz/h, for the isotope's tabulated quadrupole moment Q (Stone, IAEA, INDC(NDS)-0833, 2021). A site's number counts its element's sites in the structure's order. The gradients are calculated with harder PAW data than usual, which can change the gradients at elements other than Re by about a tenth.", "Spin–orbit coupling is left out, which can move the gradients at and beside Re. In our tests it moved some heavy elements' by next to nothing, and Bi's in Bi₂Se₃ by over half.", "Our tests had no ²H, and no ¹⁴N in a molecule. Where water or a CH₃, NH₃ or NH₄ group turns, a measured coupling is an average, and can be far smaller."], "caution": "Some of these results are doubtful; see the notes after them.", "structure": {"cell": {"a": 6.742, "b": 10.229, "c": 10.815, "beta": 109.52}, "sites": [["N", "2a", 0.0441, -0.004, 0.4232], ["N", "2a", 0.0785, 0.4075, 0.8309], ["H", "2a", 0.1111, 0.5912, 0.422], ["H", "2a", 0.1071, 0.0811, 0.4709], ["H", "2a", 0.133, 0.223, 0.0956], ["H", "2a", 0.1023, 0.8393, 0.5591], ["H", "2a", 0.1351, 0.0825, 0.8057], ["H", "2a", 0.2028, 0.3401, 0.2997], ["H", "2a", 0.2286, 0.6518, 0.0451], ["H", "2a", 0.2333, 0.4985, 0.2436], ["H", "2a", 0.1973, 0.9178, 0.7859], ["H", "2a", 0.2767, 0.0436, 0.6999], ["H", "2a", 0.3033, 0.0197, 0.3602], ["H", "2a", 0.3221, 0.386, 1.0062], ["H", "2a", 0.3108, 0.8728, 0.448], ["H", "2a", 0.3851, 0.4501, 0.4036], ["H", "2a", 0.3799, 0.745, 0.2709], ["Re", "2a", 0.2226, 0.553, 0.7496], ["C", "2a", 0.0218, 0.4104, 0.4867], ["C", "2a", 0.0585, 0.4955, 0.3774], ["C", "2a", 0.0583, 0.2626, 0.9985], ["C", "2a", 0.1147, 0.8686, 0.2471], ["C", "2a", 0.1407, 0.7228, 0.0804], ["C", "2a", 0.1502, 0.0108, 0.7346], ["C", "2a", 0.1647, 0.3536, 0.9505], ["C", "2a", 0.2145, 0.3345, 0.5682], ["C", "2a", 0.2299, 0.4422, 0.3286], ["C", "2a", 0.2074, 0.9384, 0.3748], ["C", "2a", 0.2263, 0.7743, 0.2056], ["O", "2a", 0.0634, 0.671, 0.7693], ["O", "2a", 0.2646, 0.2287, 0.5353], ["O", "2a", 0.3238, 0.3936, 0.6764], ["Cl", "2a", 0.4114, 0.6808, 0.6433], ["Cl", "2a", 0.4687, 0.0527, 0.0696]], "relaxed_in": "r²SCAN+rVV10", "starting_structure": "a measured one from the Crystallography Open Database"}, "values": {"sites": {"N1": {"Vzz_1e21_V_per_m2": -4.77, "asymmetry": 0.71, "isotope": "14N", "quadrupole_coupling_size_MHz": 2.36, "highest_NQR_line_MHz": 2.18}, "N2": {"Vzz_1e21_V_per_m2": -3.68, "asymmetry": 0.33, "isotope": "14N", "quadrupole_coupling_size_MHz": 1.82, "highest_NQR_line_MHz": 1.52}, "H1": {"Vzz_1e21_V_per_m2": 2.52, "asymmetry": 0.04, "isotope": "2H", "quadrupole_coupling_size_MHz": 0.174, "highest_NQR_line_MHz": 0.133}, "H2": {"Vzz_1e21_V_per_m2": 2.71, "asymmetry": 0.12, "isotope": "2H", "quadrupole_coupling_size_MHz": 0.187, "highest_NQR_line_MHz": 0.146}, "H3": {"Vzz_1e21_V_per_m2": 2.76, "asymmetry": 0.06, "isotope": "2H", "quadrupole_coupling_size_MHz": 0.191, "highest_NQR_line_MHz": 0.146}, "H4": {"Vzz_1e21_V_per_m2": 2.42, "asymmetry": 0.06, "isotope": "2H", "quadrupole_coupling_size_MHz": 0.167, "highest_NQR_line_MHz": 0.128}, "H5": {"Vzz_1e21_V_per_m2": 2.72, "asymmetry": 0.03, "isotope": "2H", "quadrupole_coupling_size_MHz": 0.188, "highest_NQR_line_MHz": 0.142}, "H6": {"Vzz_1e21_V_per_m2": 2.7, "asymmetry": 0.03, "isotope": "2H", "quadrupole_coupling_size_MHz": 0.186, "highest_NQR_line_MHz": 0.141}, "H7": {"Vzz_1e21_V_per_m2": 2.7, "asymmetry": 0.04, "isotope": "2H", "quadrupole_coupling_size_MHz": 0.187, "highest_NQR_line_MHz": 0.142}, "H8": {"Vzz_1e21_V_per_m2": 2.76, "asymmetry": 0.03, "isotope": "2H", "quadrupole_coupling_size_MHz": 0.19, "highest_NQR_line_MHz": 0.144}, "H9": {"Vzz_1e21_V_per_m2": 2.67, "asymmetry": 0.03, "isotope": "2H", "quadrupole_coupling_size_MHz": 0.185, "highest_NQR_line_MHz": 0.14}, "H10": {"Vzz_1e21_V_per_m2": 2.68, "asymmetry": 0.04, "isotope": "2H", "quadrupole_coupling_size_MHz": 0.185, "highest_NQR_line_MHz": 0.141}, "H11": {"Vzz_1e21_V_per_m2": 2.41, "asymmetry": 0.07, "isotope": "2H", "quadrupole_coupling_size_MHz": 0.166, "highest_NQR_line_MHz": 0.128}, "H12": {"Vzz_1e21_V_per_m2": 2.65, "asymmetry": 0.07, "isotope": "2H", "quadrupole_coupling_size_MHz": 0.183, "highest_NQR_line_MHz": 0.14}, "H13": {"Vzz_1e21_V_per_m2": 2.51, "asymmetry": 0.08, "isotope": "2H", "quadrupole_coupling_size_MHz": 0.174, "highest_NQR_line_MHz": 0.134}, "H14": {"Vzz_1e21_V_per_m2": 2.75, "asymmetry": 0.03, "isotope": "2H", "quadrupole_coupling_size_MHz": 0.19, "highest_NQR_line_MHz": 0.144}, "H15": {"Vzz_1e21_V_per_m2": 2.67, "asymmetry": 0.08, "isotope": "2H", "quadrupole_coupling_size_MHz": 0.185, "highest_NQR_line_MHz": 0.142}, "Re": {"Vzz_1e21_V_per_m2": 20.2, "asymmetry": 0.22, "Vzz_axis": "towards a neighbouring O", "isotope": "187Re", "quadrupole_coupling_size_MHz": 945, "highest_NQR_line_MHz": 281}, "C1": {"Vzz_1e21_V_per_m2": 3.12, "asymmetry": 0.36}, "C2": {"Vzz_1e21_V_per_m2": 1.54, "asymmetry": 0.38}, "C3": {"Vzz_1e21_V_per_m2": 3.99, "asymmetry": 0.12}, "C4": {"Vzz_1e21_V_per_m2": 3.29, "asymmetry": 0.89}, "C5": {"Vzz_1e21_V_per_m2": 4.82, "asymmetry": 0.04}, "C6": {"Vzz_1e21_V_per_m2": 0.76, "asymmetry": 0.14}, "C7": {"Vzz_1e21_V_per_m2": 3.82, "asymmetry": 0.91}, "C8": {"Vzz_1e21_V_per_m2": 4.58, "asymmetry": 0.67}, "C9": {"Vzz_1e21_V_per_m2": 0.83, "asymmetry": 0.67}, "C10": {"Vzz_1e21_V_per_m2": 3.13, "asymmetry": 0.49}, "C11": {"Vzz_1e21_V_per_m2": 3.73, "asymmetry": 0.19}, "O1": {"Vzz_1e21_V_per_m2": -7.78, "asymmetry": 0.19, "isotope": "17O", "quadrupole_coupling_size_MHz": 4.81, "highest_NQR_line_MHz": 1.43}, "O2": {"Vzz_1e21_V_per_m2": -14.4, "asymmetry": 0.13, "isotope": "17O", "quadrupole_coupling_size_MHz": 8.94, "highest_NQR_line_MHz": 2.67}, "O3": {"Vzz_1e21_V_per_m2": 10.2, "asymmetry": 0.59, "isotope": "17O", "quadrupole_coupling_size_MHz": 6.28, "highest_NQR_line_MHz": 1.78}, "Cl1": {"Vzz_1e21_V_per_m2": 15.8, "asymmetry": 0.47, "isotope": "35Cl", "quadrupole_coupling_size_MHz": 31.2, "highest_NQR_line_MHz": 16.2}, "Cl2": {"Vzz_1e21_V_per_m2": 15.5, "asymmetry": 0.66, "isotope": "35Cl", "quadrupole_coupling_size_MHz": 30.5, "highest_NQR_line_MHz": 16.3}}}, "ground_state": {"method": "r²SCAN+rVV10", "program": "dft", "energy_above_hull_meV_per_atom": 195, "magnetic_order": "none"}, "notes_on_the_results": {"notes": ["By Löwdin's projections, Re's d orbitals hold 5.12 electrons, and dxy + dx²−y² − (dxz + dyz)/2 − dz² is +1.11, with z along the axis of Vzz. These counts move charge from anions to cations, so they compare only between sites with like neighbours, and to about 0.03 electron. A positive imbalance makes Vzz more positive, but uneven p orbitals, which aren't counted, often outweigh it.", "Where the asymmetry is near 1, Vzz's sign and axis say little.", "The remaining notes are on the crystal's structure and ground state.", "Its volume ends 6% smaller than in the measured structure from which it began. The calculation leaves out thermal and zero-point expansion.", "In our tests on crystals of molecules, so narrow a gap in r²SCAN+rVV10 was typically 25 to 40% narrower than HSE06's."]}, "run_times": {"this_property": ["r²SCAN+rVV10 single point with electric field gradients (68 atoms, 60 k-points, 800 eV cutoff): 2.0 min on 16 vCPUs (Intel Xeon).", "r²SCAN+rVV10 single point (68 atoms, 60 k-points): 81 s on 16 vCPUs (Intel Xeon).", "Together these used 54 vCPU-minutes."]}}